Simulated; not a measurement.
{"formula": "Sr2Sn2AsP", "space_group": "P4mm", "property": "band gap", "method": {"name": "HSE06, without phonons or spin–orbit coupling, but for the values that name the coupling", "program": "dft", "known_error": "In our tests HSE06 closed several narrow gaps, of up to 0.3 eV, and an optical one of 0.75 eV. A zero can also be false where the real crystal has a lower symmetry."}, "structure": {"cell": {"a": 4.392, "c": 9.026}, "sites": [["Sr", "1a", 0, 0, 0], ["Sr", "1b", 0.5, 0.5, 0.3376], ["Sn", "1a", 0, 0, 0.6244], ["Sn", "1b", 0.5, 0.5, 0.7243], ["As", "1a", 0, 0, 0.3429], ["P", "1b", 0.5, 0.5, 0.9972]], "relaxed_in": "r²SCAN+rVV10", "starting_structure": "a calculated one from the Open Quantum Materials Database"}, "values": {"band_gap_eV": 0.0, "band_gap_with_spin_orbit_eV": 0.0}, "ground_state": {"method": "r²SCAN+rVV10", "program": "dft", "energy_above_hull_meV_per_atom": 3, "band_gap_eV": 0.0, "band_gap_with_spin_orbit_eV": 0.0, "magnetic_order": "none"}, "notes_on_the_results": {"notes": ["When HSE06 is made self-consistent with spin–orbit coupling, there is still no gap."]}, "run_times": {"this_property": ["HSE06 single point with band energies (6 atoms, 108 k-points, bands at 4 k-points): 17 s on 16 vCPUs (AMD EPYC).", "r²SCAN+SOC single point with band energies (6 atoms, 192 k-points, with a search for the band edges over many further k-points): 17 s on 16 vCPUs (AMD EPYC).", "HSE06+SOC single point with band energies (6 atoms, 108 k-points, bands at 1 k-point): 97 s on 16 vCPUs (AMD EPYC).", "r²SCAN single point, 2 runs (6 atoms): 9 s (64 k-points) and 21 s (512 k-points) on 4 vCPUs (AMD EPYC).", "r²SCAN single point with band energies (6 atoms, 294 k-points, bands at 144 k-points): 23 s on 4 vCPUs (AMD EPYC).", "Together these used 38 vCPU-minutes."]}}